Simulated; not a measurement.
{"formula": "HfZrAgAu", "space_group": "P4mm", "property": "relaxed structure and formation energy", "method": {"name": "r²SCAN", "program": "our DFT code", "known_error": "On alloys and other crystals with few anions or none in our tests, it missed measured formation enthalpies by 0.05 eV per atom and volumes by 1.5% on average. Its competing phases and elements may have used one too. Put on one zero, their energies agreed within 0.13 meV per atom in nine of ten, but about one magnetic run in fifty ended in another state."}, "notes": ["A learned potential took the relaxation's first steps, and DFT finished it. No distortion of lower symmetry was looked for, except any that an order of spins or orbitals brings, so the crystal may be unstable against one.", "The values with spin–orbit coupling rest on a further run, with no atom moved. All the others leave it out. In our tests on six compounds, our DFT code and VASP differed by 0.01 eV per atom on average in the coupling's effect on the formation energy.", "The hull is built from a list of measured and predicted phases of these elements, in the same method. Most of those were relaxed by a learned potential and then loosely by DFT, which in a few left the potential's cell as it was.", "In our tests the cohesive energies of 22 transition metals missed by 0.4 eV per atom on average, and a compound carries its elements' errors in proportion.", "The states at the Fermi level are averaged over about 0.1 eV.", "The formation energy is relative to hcp Hf, ω-Zr (lower in r²SCAN than its usual form), fcc Ag and fcc Au.", "Our list of phases has no other structure of this formula, so none was compared."], "structure": {"cell": {"a": 3.481, "c": 6.474}, "sites": [["Hf", "1a", 0, 0, 0], ["Zr", "1b", 0.5, 0.5, 0.2927], ["Ag", "1a", 0, 0, 0.5352], ["Au", "1b", 0.5, 0.5, 0.7754]], "relaxed_in": "r²SCAN", "before_relaxation": {"source": "a calculated one from the Alexandria database", "space_group": "P4mm", "cell": {"a": 3.499, "c": 6.518}, "sites": [["Hf", "1a", 0, 0, 0], ["Zr", "1b", 0.5, 0.5, 0.2895], ["Ag", "1a", 0, 0, 0.5329], ["Au", "1b", 0.5, 0.5, 0.7758]]}}, "values": {"formation_energy_eV_per_atom": -0.364, "energy_above_hull_meV_per_atom": 0, "cohesive_energy_eV_per_atom": 4.95, "band_gap_eV": 0.0, "states_at_fermi_level_per_eV_per_atom": 0.51, "unenhanced_sommerfeld_coefficient_mJ_per_K2_per_mol_of_atoms": 1.21, "density_g_per_cm3": 12.16, "volume_Å3_per_atom": 19.61, "magnetic_order": "none", "formation_energy_with_spin_orbit_eV_per_atom": -0.377, "band_gap_with_spin_orbit_eV": 0.0, "states_at_fermi_level_with_spin_orbit_per_eV_per_atom": 0.52, "dimensions_of_bonding": 3, "is_polar": true, "nearest_neighbours_Å": {"Hf–Au": 2.86, "Ag–Au": 2.91, "Zr–Ag": 2.92}, "neighbours": {"Hf": "4 Au at 2.86 Å, 2 Ag at 3.01 and 3.46 Å, 4 Zr at 3.11 Å and 4 Hf at 3.48 Å", "Zr": "4 Ag at 2.92 Å, 4 Hf at 3.11 Å, 2 Au at 3.13 and 3.35 Å and 4 Zr at 3.48 Å", "Ag": "4 Au at 2.91 Å, 4 Zr at 2.92 Å, 2 Hf at 3.01 and 3.46 Å and 4 Ag at 3.48 Å", "Au": "4 Hf at 2.86 Å, 4 Ag at 2.91 Å and 2 Zr at 3.13 and 3.35 Å"}, "shortest_distances_of_other_pairs_Å": {"Au–Au": 3.48}, "lowest_mixture_of_other_formulas": [{"formula": "Hf2AgAu", "space_group": "Pmma", "share_of_atoms": 0.5, "formation_energy_eV_per_atom": -0.355, "structure_is_from": "OQMD"}, {"formula": "Zr2AgAu", "space_group": "Pmma", "share_of_atoms": 0.5, "formation_energy_eV_per_atom": -0.369, "structure_is_from": "OQMD"}], "energy_above_that_mixture_meV_per_atom": -2}, "notes_on_the_results": {"notes": ["No lower state came from starting with parallel or opposed spins."]}, "run_times": {"relaxation_and_ground_state": ["The learned potential PET-MAD, first guess at the structure, which DFT may not use (4 atoms): 23 s on 4 vCPUs (AMD EPYC).", "Our DFT code, r²SCAN single point, 11 runs: from 7 s (4 atoms, 400 k-points, light settings) to 30 s (8 atoms, 250 k-points, spin-polarised, light settings) on 4 vCPUs (AMD EPYC), summing to 2.6 min.", "Our DFT code, r²SCAN relaxation (4 atoms, 486 k-points, 4 steps): 15 s on 4 vCPUs (AMD EPYC).", "Our DFT code, r²SCAN relaxation (4 atoms, 2,700 k-points, 5 steps): 17 s on 16 vCPUs (AMD EPYC).", "Our DFT code, r²SCAN single point with band energies (4 atoms, 512 k-points, bands at 256 k-points): 22 s on 4 vCPUs (AMD EPYC).", "Our DFT code, r²SCAN single point with density of states (4 atoms, 1,728 k-points): 23 s on 4 vCPUs (AMD EPYC).", "Our DFT code, r²SCAN+SOC single point with density of states (4 atoms, 1,728 k-points): 25 s on 16 vCPUs (AMD EPYC).", "Together these used 27 vCPU-minutes."]}}